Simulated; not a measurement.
{"formula": "Mg2Pt4Cu2B", "space_group": "I4/mmm", "property": "plasma frequency and Fermi velocity", "method": {"name": "r²SCAN", "program": "The DFT code and BoltzTraP2 26.3.1", "known_error": "In our tests on 28 metals, its plasma frequencies missed the measured ones by 13% in the median and were mostly too high, most of all in the magnets Fe and FeSn, at 1.7 and 2.6 times the measured."}, "notes": ["BoltzTraP2 interpolated the bands from 405 irreducible k-points. The sums over the Fermi surface are at 300 K, without spin–orbit coupling. The plasma frequency is Drude's, unscreened. All electrons are taken to have one mean free path λ, which isn't calculated. Correlations that make electrons heavier are left out."], "values": {"plasma_frequency_eV": 5.06, "rms_fermi_velocity_1e5_m_per_s": 7.85, "resistivity_times_mean_free_path_1e-16_ohm_m2": 15.8, "lowest_plasma_frequency_eV": 4.86, "highest_plasma_frequency_eV": 5.44, "resistivity_times_mean_free_path_along_best_axis_1e-16_ohm_m2": 13.3, "resistivity_times_mean_free_path_along_worst_axis_1e-16_ohm_m2": 17.5}, "structure": {"cell": {"a": 5.689, "c": 7.73}, "sites": [["Mg", "4d", 0, 0.5, 0.25], ["Pt", "8h", 0.2557, 0.2557, 0], ["Cu", "4e", 0, 0, 0.2677], ["B", "2a", 0, 0, 0]], "relaxed_in": "r²SCAN", "starting_structure": "a calculated one from the Alexandria database"}, "ground_state": {"method": "r²SCAN", "program": "dft", "energy_above_hull_meV_per_atom": 0, "magnetic_order": "none"}, "notes_on_the_results": {"notes": ["The plasma frequency is 4.86 eV in the ab plane and 5.44 along c, with a root mean square of 5.06. On their own k-mesh, these sums have 0.22 states per eV and atom at the Fermi level.", "The resistivity times λ is 17.5 × 10⁻¹⁶ Ω m² in the ab plane and 13.3 along c, with a harmonic mean of 15.8."]}, "run_times": {"this_property": ["r²SCAN single point with band energies, 2 runs (9 atoms, 7×7×7 k-mesh): 9 s (bands at 66 k-points) and 14 s (bands at 150 k-points) on 4 vCPUs (AMD EPYC).", "r²SCAN single point with band energies, 3 runs (9 atoms, 7×7×7 k-mesh): from 7 s (bands at 405 k-points) to 14 s (bands at 320 k-points) on 16 vCPUs (AMD EPYC), summing to 31 s.", "BoltzTraP2, band interpolation and Boltzmann transport, 3 runs (9 atoms, 5 bands): from 9 s (150 irreducible k-points) to 10 s (66 irreducible k-points) on 4 vCPUs (Intel Xeon), summing to 28 s.", "Together these used 12 vCPU-minutes."]}}